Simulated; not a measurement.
{"material": "amorphous B₅₂Si₄₈ oxide", "family": "silicate glasses and oxynitrides", "design": {"base": "B", "second": "Si", "second_percent": 48, "third": null, "third_percent": 0, "fourth": null, "fourth_percent": 0, "nitrogen": 0}, "nominal_atomic_percent": {"B": 18.98, "O": 63.5, "Si": 17.52}, "method": "One cell of this glass, which learned potentials quenched from the melt and DFT then relaxed. One cell's values scatter about the glass's. Springs kept the hot anions from pairing. So fast a quench leaves more disorder than a real glass has, and the composition may really crystallise or unmix. VASP then calculated the cells in r²SCAN+rVV10 at one k-point, without spin. A learned potential proposes how the ions follow a strain or a field, and directions in which it slides are pinned. That can leave one cell's modulus a fifth too high. The moduli are Voigt's averages, an upper bound. Neighbours are counted within 1.32 times the cation's usual distance to its three nearest anions, and their means are over the cations. The mean bond length averages each kind of bond's median. The formation energy is from the elements' crystals and molecules, with no correction. The electrons' responses are plain r²SCAN's. The spectrum is of independent electrons on a finer mesh, with the empty bands raised by HSE06's shift. Tauc's line is fitted where α is 30,000 to 200,000 per cm, and no gap is given where it ends well below the cells' lowest transitions. The index is at 633 nm, from ε∞ in a finite field, with that spectrum's dispersion.", "check_against_measurements": {"summary": "Against measurements on dense films and bulk glasses of oxides and oxynitrides, this method's mean error, and its root-mean-square error in a change, were: density 1% low and 5% (45 cases); Young's modulus 18% low and 21% (29 cases); index 1% high and 3% (34 cases); dielectric constant κ 3% low and 37% (76 cases); Tauc gap 13% low and 23% (31 cases, and 1 with no value). Over amorphous materials of all sorts, they were 1% high and 2% for 50 bond lengths, and 1% high and 13% for 53 coordination numbers. No formation energy or thermal conductivity was compared.", "properties": {"density": {"bar": "met", "least_change_taken_as_resolved": "12%"}, "Young's modulus": {"bar": "missed, with an error in a change of 21% (23% among films), against a bar of 11% and 64% for predicting no change", "least_change_taken_as_resolved": "26%"}, "refractive index": {"bar": "missed, with an error in a change of 4.1% among films, against a bar of 3.5% and 19% for predicting no change", "least_change_taken_as_resolved": "7%"}, "dielectric constant κ": {"bar": "missed, with an error in a change of 37% (45% among films), against a bar of 15% and 90% for predicting no change", "least_change_taken_as_resolved": "57%"}, "Tauc gap": {"bar": "missed, with an error in a change of 23%, against a bar of 9% and 39% for predicting no change", "least_change_taken_as_resolved": "26%"}, "mean bond length": {"bar": "missed, with an error in a change of 2.7% among films, against a bar of 2% and 22% for predicting no change", "least_change_taken_as_resolved": "4%"}, "mean coordination number": {"bar": "missed, with an error in a change of 13% (15% among films), against a bar of 10% and 69% for predicting no change", "least_change_taken_as_resolved": "17%"}}}, "atoms_in_the_cell": {"B": 20, "O": 66, "Si": 18}, "density_g_per_cm3": 2.074, "youngs_modulus_gpa": 37.552, "mean_coordination": 3.447, "mean_bond_length_angstrom": 1.508, "formation_energy_ev_per_atom": -2.731, "static_dielectric_constant": 3.541, "refractive_index": 1.468, "tauc_gap_ev": 8.358, "bulk_modulus_gpa": 18.563, "shear_modulus_gpa": 16.147, "electronic_dielectric_constant": 2.133, "hse06_gap_between_levels_at_gamma_ev": 7.54, "failures": [], "structure_from_the_learned_potential": {"cubic_cell_side_angstrom": 11.444, "positions_angstrom": {"B": [[11.385, 9.07, 6.37], [10.093, 2.254, 1.122], [6.677, 2.12, 5.418], [3.07, 5.698, 4.043], [5.88, 11.268, 5.447], [7.6, 0.245, 1.326], [2.634, 7.048, 8.196], [7.601, 9.598, 5.523], [9.348, 9.494, 9.66], [9.107, 4.591, 0.898], [7.015, 7.427, 4.632], [1.862, 1.969, 4.959], [1.349, 0.139, 3.319], [8.192, 3.528, 6.906], [0.088, 10.038, 8.662], [6.718, 5.083, 10.27], [9.309, 0.838, 3.057], [9.346, 1.602, 7.858], [11.144, 5.597, 0.626], [6.911, 3.693, 0.724]], "O": [[9.802, 3.452, 0.563], [3.636, 0.127, 9.363], [5.527, 5.79, 10.178], [4.312, 5.731, 3.44], [7.924, 8.419, 4.938], [1.18, 10.849, 8.634], [6.272, 2.775, 1.48], [7.594, 7.272, 7.925], [4.745, 0.086, 4.742], [10.929, 5.963, 4.161], [6.273, 0.674, 9.557], [7.82, 4.529, 1.321], [2.875, 4.903, 5.118], [6.807, 7.994, 10.489], [1.958, 8.93, 0.854], [6.286, 9.979, 5.555], [1.425, 10.211, 3.238], [10.548, 10.17, 9.604], [11.141, 10.224, 5.675], [7.637, 2.987, 5.783], [4.27, 8.129, 11.044], [0.589, 5.36, 6.475], [9.299, 8.125, 9.715], [11.31, 10.342, 1.171], [10.837, 1.416, 0.349], [9.779, 5.761, 0.754], [8.173, 10.2, 9.67], [1.12, 2.931, 5.58], [1.204, 0.889, 2.175], [7.726, 4.722, 7.355], [8.388, 0.031, 2.433], [2.584, 4.0, 7.542], [8.112, 0.567, 0.093], [7.91, 5.703, 9.991], [0.434, 5.463, 1.768], [6.666, 3.82, 10.82], [2.043, 6.452, 3.537], [8.571, 10.359, 6.068], [3.199, 2.224, 4.847], [0.104, 7.896, 5.712], [5.74, 6.575, 1.177], [10.034, 0.775, 7.018], [3.209, 7.35, 7.166], [3.914, 7.991, 2.205], [11.417, 9.045, 7.732], [4.526, 1.487, 11.383], [0.316, 5.58, 10.859], [9.553, 6.3, 6.411], [9.76, 1.966, 2.423], [6.65, 0.854, 5.967], [0.151, 7.98, 2.525], [2.631, 6.379, 0.398], [1.368, 0.776, 4.522], [7.028, 6.341, 5.448], [4.225, 1.504, 2.541], [4.353, 2.605, 9.027], [6.246, 0.178, 1.509], [8.813, 1.206, 9.05], [6.219, 7.553, 3.549], [9.735, 0.565, 4.324], [5.777, 2.478, 4.459], [2.568, 4.295, 10.135], [1.611, 0.25, 11.08], [2.012, 6.753, 9.306], [9.21, 2.929, 7.563], [1.811, 1.971, 9.074]], "Si": [[0.515, 6.473, 3.027], [5.294, 1.487, 1.337], [4.469, 1.57, 4.135], [1.79, 4.316, 6.165], [11.004, 6.376, 5.735], [5.567, 7.154, 11.092], [7.915, 7.289, 9.523], [7.82, 0.317, 9.94], [2.038, 0.424, 9.537], [7.978, 6.197, 6.765], [5.064, 6.924, 2.629], [9.882, 11.233, 5.74], [0.847, 9.327, 1.989], [3.161, 7.881, 0.775], [0.511, 0.355, 0.794], [1.907, 5.699, 10.56], [4.765, 1.219, 9.802], [2.837, 3.229, 8.931]]}}, "structure_relaxed_by_dft": {"cubic_cell_side_angstrom": 11.249, "positions_angstrom": {"B": [[11.032, 8.867, 6.114], [9.944, 2.419, 1.074], [6.059, 1.511, 6.292], [3.117, 5.626, 3.796], [5.279, 10.616, 5.73], [7.595, 0.271, 1.459], [2.772, 7.001, 7.822], [7.328, 9.518, 5.434], [9.301, 9.283, 9.426], [8.907, 4.711, 0.747], [7.055, 7.442, 4.358], [1.864, 1.819, 5.003], [1.319, 0.033, 3.341], [7.743, 3.234, 7.095], [0.243, 9.768, 8.444], [6.433, 5.023, 10.016], [9.209, 1.127, 3.129], [9.252, 1.655, 7.856], [10.951, 5.615, 0.378], [6.766, 3.741, 0.754]], "O": [[9.558, 3.541, 0.413], [3.718, 0.074, 9.344], [5.27, 5.768, 9.854], [4.372, 5.783, 3.242], [7.898, 8.449, 4.812], [1.372, 10.524, 8.445], [6.326, 2.753, 1.566], [7.484, 7.035, 7.514], [4.51, 10.95, 4.647], [10.819, 5.644, 3.974], [6.317, 0.72, 9.64], [7.645, 4.679, 1.24], [2.941, 4.76, 4.831], [6.632, 7.94, 9.953], [1.793, 8.816, 0.749], [5.985, 9.448, 5.717], [1.296, 9.913, 3.222], [10.55, 9.868, 9.43], [10.583, 9.985, 5.471], [6.88, 2.163, 7.134], [4.135, 8.202, 10.687], [0.774, 5.329, 6.309], [9.157, 7.918, 9.35], [10.994, 10.248, 1.167], [10.767, 1.586, 0.383], [9.597, 5.862, 0.519], [8.193, 10.084, 9.474], [1.122, 2.869, 5.457], [1.248, 0.829, 2.217], [7.276, 4.475, 6.85], [8.309, 0.22, 2.629], [2.739, 3.918, 7.317], [8.207, 0.488, 0.258], [7.651, 5.563, 9.655], [0.413, 5.303, 1.51], [6.362, 3.824, 10.69], [2.052, 6.319, 3.273], [8.036, 10.642, 5.745], [3.219, 1.993, 5.065], [11.156, 7.705, 5.428], [5.692, 6.683, 0.956], [9.839, 0.7, 7.068], [3.304, 7.337, 6.777], [3.867, 8.048, 2.056], [0.063, 8.857, 7.444], [4.464, 1.538, 0.099], [0.336, 5.696, 10.428], [9.444, 5.842, 6.235], [9.605, 2.203, 2.386], [5.52, 0.312, 6.716], [0.023, 7.755, 2.371], [2.652, 6.342, 0.271], [1.365, 0.628, 4.563], [7.098, 6.241, 4.99], [4.332, 1.55, 2.744], [4.394, 2.557, 8.927], [6.228, 0.159, 1.535], [8.845, 1.379, 9.13], [6.244, 7.675, 3.298], [9.676, 0.983, 4.403], [5.803, 1.954, 5.007], [2.51, 4.206, 9.902], [1.593, 0.244, 10.893], [2.195, 6.667, 8.938], [9.047, 2.938, 7.371], [1.874, 1.869, 8.807]], "Si": [[0.508, 6.258, 2.812], [5.301, 1.492, 1.463], [4.464, 1.303, 4.325], [1.911, 4.227, 5.962], [10.851, 6.127, 5.528], [5.404, 7.192, 10.675], [7.757, 7.127, 9.109], [7.871, 0.362, 9.912], [2.116, 0.356, 9.377], [7.844, 5.913, 6.392], [5.065, 7.012, 2.431], [9.558, 11.208, 5.651], [0.692, 9.143, 1.912], [3.081, 7.88, 0.649], [0.515, 0.412, 0.813], [1.949, 5.676, 10.217], [4.794, 1.216, 9.781], [2.885, 3.147, 8.724]]}}, "run_times": ["melt and quench on the learned potential PET-MAD-S 1.6, 6 runs (96 to 104 atoms): 3,014 to 6,203 s each on 4 vCPUs (AMD EPYC, Intel Xeon).", "r²SCAN+rVV10 relaxation in VASP, 6 runs (96 to 104 atoms): 310 to 1,153 s each on 16 vCPUs (AMD EPYC, Intel Xeon).", "r²SCAN response to a field in VASP, 4 runs (96 to 104 atoms): 764 to 1,649 s each on 16 vCPUs (AMD EPYC, Intel Xeon).", "r²SCAN+rVV10 force constants in VASP, 4 runs (96 to 104 atoms): 373 to 848 s each on 16 vCPUs (AMD EPYC, Intel Xeon).", "r²SCAN+rVV10 elastic constants in VASP, 6 runs (96 to 104 atoms): 636 to 1,137 s each on 16 vCPUs (AMD EPYC, Intel Xeon).", "HSE06 levels in VASP, 4 runs (96 to 104 atoms): 110 to 167 s each on 16 vCPUs (AMD EPYC, Intel Xeon).", "r²SCAN optical spectrum in VASP, 4 runs (96 to 104 atoms): 297 to 465 s each on 16 vCPUs (AMD EPYC, Intel Xeon).", "r²SCAN response to a field in VASP (again, by damped steps, as the Born charges had missed their sum rule), 3 runs (96 to 104 atoms): 1,152 to 2,399 s each on 16 vCPUs (Intel Xeon)."]}